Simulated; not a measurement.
{"formula": "YAu3", "space_group": "Pmmn", "property": "band gap", "method": {"name": "HSE06, without phonons or spin–orbit coupling", "program": "dft", "known_error": "In our tests HSE06 closed several narrow gaps, of up to 0.3 eV, and an optical one of 0.75 eV. A zero can also be false where the real crystal has a lower symmetry."}, "caution": "The crystal's structure or ground state is in some doubt; see the notes after the results.", "values": {"band_gap_eV": 0.0, "band_gap_with_spin_orbit_eV": null}, "structure": {"origin_choice": 2, "cell": {"a": 5.017, "b": 6.195, "c": 5.105}, "sites": [["Y", "2a", 0.25, 0.25, 0.1559], ["Au", "2b", 0.25, 0.75, 0.1688], ["Au", "4e", 0.25, 0.5083, 0.6611]], "relaxed_in": "r²SCAN", "starting_structure": "a calculated one from the Materials Project"}, "ground_state": {"method": "r²SCAN", "program": "dft", "energy_above_hull_meV_per_atom": 0, "band_gap_eV": 0.0, "band_gap_with_spin_orbit_eV": 0.0, "magnetic_order": "none"}, "notes_on_the_results": {"notes": ["HSE06 with spin–orbit coupling wasn't run, since so plain a metal would have no gap with it either.", "The remaining notes are on the crystal's structure and ground state.", "Learned potentials relaxed some other structures of this formula and put them higher, and DFT didn't calculate them, so one may still be lower."]}, "run_times": {"this_property": ["HSE06 single point with band energies (8 atoms, 108 k-points, bands at 7 k-points): 1.9 min on 16 vCPUs (AMD EPYC)."]}}